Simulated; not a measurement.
{"formula": "SrGa2Al2", "space_group": "P4/nmm", "property": "electric field gradients and quadrupole couplings", "method": {"name": "r²SCAN", "program": "dft", "known_error": "In our tests on 74 crystals, 83 quadrupole couplings of various elements lay typically 10% from the measured ones, and within 25% four times in five, though small ones can be far off."}, "notes": ["The gradients are for atoms at rest. Vzz is the tensor's principal value of largest size. A coupling is the size of eQVzz/h, for the isotope's tabulated quadrupole moment Q (Stone, IAEA, INDC(NDS)-0833, 2021). A site's number counts its element's sites in the structure's order."], "caution": "Some of these results are doubtful; see the notes after them.", "values": {"sites": {"Sr": {"Vzz_1e21_V_per_m2": 1.77, "asymmetry": 0.0, "isotope": "87Sr", "quadrupole_coupling_size_MHz": 13.0, "highest_NQR_line_MHz": 2.17}, "Ga1": {"Vzz_1e21_V_per_m2": -7.17, "asymmetry": 0.0, "isotope": "69Ga", "quadrupole_coupling_size_MHz": 29.7, "highest_NQR_line_MHz": 14.8}, "Ga2": {"Vzz_1e21_V_per_m2": -1.74, "asymmetry": 0.0, "isotope": "69Ga", "quadrupole_coupling_size_MHz": 7.19, "highest_NQR_line_MHz": 3.59}, "Al1": {"Vzz_1e21_V_per_m2": -1.58, "asymmetry": 0.0, "Vzz_axis": "along c", "isotope": "27Al", "quadrupole_coupling_size_MHz": 5.61, "highest_NQR_line_MHz": 1.68}, "Al2": {"Vzz_1e21_V_per_m2": -0.56, "asymmetry": 0.0, "Vzz_axis": "along c (towards a neighbouring Ga)", "isotope": "27Al", "quadrupole_coupling_size_MHz": 2.0, "highest_NQR_line_MHz": 0.6}}}, "structure": {"origin_choice": 2, "cell": {"a": 4.419, "c": 10.866}, "sites": [["Sr", "2c", 0.25, 0.25, 0.2456], ["Ga", "2a", 0.75, 0.25, 0], ["Ga", "2c", 0.25, 0.25, 0.6351], ["Al", "2b", 0.75, 0.25, 0.5], ["Al", "2c", 0.25, 0.25, 0.8704]], "relaxed_in": "r²SCAN", "starting_structure": "a calculated one from the Alexandria database"}, "ground_state": {"method": "r²SCAN", "program": "dft", "energy_above_hull_meV_per_atom": 27, "magnetic_order": "none"}, "notes_on_the_results": {"notes": ["By Löwdin's projections, Al1's p orbital along the axis of Vzz holds 0.73 electrons, and the two across it 0.61 each on average; Al2's p orbital along the axis of Vzz holds 0.70 electrons, and the two across it 0.70 each on average. These counts move charge from anions to cations, so they compare only between sites with like neighbours, and to about 0.03 electron. In our tests an imbalance of under 0.2 electron followed the gradient poorly.", "At Sr, Ga1 and Ga2, a coarser mesh of k-points may change the gradient by up to a quarter, or by 0.04 × 10²¹ V/m² where it is small.", "The remaining notes are on the crystal's structure and ground state.", "The crystal lies 27 meV per atom above another structure of this formula, one from the Materials Project in space group I4/mmm."]}, "run_times": {"this_property": ["r²SCAN single point with electric field gradients (10 atoms, 1,960 k-points): 12 s on 16 vCPUs (Intel Xeon).", "r²SCAN single point with electric field gradients (10 atoms, 864 k-points): 27 s on 4 vCPUs (Intel Xeon).", "r²SCAN single point (10 atoms, 384 k-points): 22 s on 4 vCPUs (Intel Xeon).", "Together these used 6.5 vCPU-minutes."]}}